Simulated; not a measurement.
{"formula": "AgRh2S4", "space_group": "Fd-3m", "property": "orbital make-up of the electronic states", "method": {"name": "r²SCAN, with Löwdin's projections of the states", "program": "our DFT code", "known_error": "In our tests on 61 crystals, our DFT code and VASP agreed within 0.05 eV on a centre and 1 point on a share nine times in ten, but another choice of orbitals often changes a share by 10 to 60% of itself, and typically moves a centre by 0.1 eV, or by 0.3 for an early metal's d and 0.7 for a metal's p."}, "notes": ["Our DFT code projects the states on free atoms' orbitals, made orthogonal by Löwdin's method, and our own script averages over energy, so counts and shares are approximate.", "A shell's centre is the mean energy of the middle 80% of its filled states, over all its element's atoms, and its marks are the means around their 10% and 90% points. Its count includes its share of the bonds, so a formally empty shell has one too.", "Energies are from the Fermi level, and states are counted down to −12 eV, or −17 for S 3p. A shell may have gaps between its marks, so its centre is a mean and needn't be a level. Weight in a distant band can pull a mark far out, and the centre too.", "Densities of states are of both spins, and are converged to about 5%, except beside narrow peaks and in dips. Those at the Fermi level are averaged over about 0.1 eV, so beside a steep edge they take in its tail.", "The rest of the states lies in shells that aren't named, such as most elements' outer s, or in no orbital, as between the atoms. Most metals' empty p shells aren't projected on, so their neighbours' counts and shares take in part of that weight."], "values": {"filled_shells": {"Ag 4d": {"electrons_per_atom": 9.7, "centre_eV": -3.92, "lower_mark_eV": -5.4, "upper_mark_eV": -2.1}, "Rh 4d": {"electrons_per_atom": 7.8, "centre_eV": -2.68, "lower_mark_eV": -5.4, "upper_mark_eV": -0.7}, "S 3p": {"electrons_per_atom": 4.5, "centre_eV": -3.69, "lower_mark_eV": -5.9, "upper_mark_eV": -0.7}}, "states_at_the_fermi_level_per_eV_per_atom": 0.87, "mean_states_per_eV_per_atom_in_ranges_from_the_fermi_level": {"−1.5 to 0 eV": 0.98, "−0.3 to 0 eV": 0.72, "0 to 0.3 eV": 0.47, "0 to 1.5 eV": 0.11}, "shares_at_the_fermi_level_percent": {"S 3p": 61, "Rh 4d": 27, "Ag 4d": 9, "the rest": 3}, "states_at_the_fermi_level_per_eV_per_atom_of_its_element": {"Ag 4d": 0.55, "Rh 4d": 0.83, "S 3p": 0.93}}, "structure": {"origin_choice": 2, "cell": {"a": 10.089}, "sites": [["Ag", "8a", 0.125, 0.125, 0.125], ["Rh", "16d", 0.5, 0.5, 0.5], ["S", "32e", 0.2658, 0.2658, 0.2658]], "relaxed_in": "r²SCAN", "starting_structure": "a calculated one, made by putting other elements into a structure from the Materials Project or the Crystallography Open Database and relaxing it with the learned potential PET-OMat"}, "ground_state": {"method": "r²SCAN", "program": "our DFT code", "energy_above_hull_meV_per_atom": 17, "magnetic_order": "none"}, "notes_on_the_results": {"notes": ["Within 1.5 eV of the Fermi level the density of states, per eV and atom and averaged over about 0.1 eV, is highest (1.94) at −1.45 eV. It stays above half of that from −1.63 to −1.23 eV, which reaches beyond those 1.5 eV. Unaveraged, it is under 0.002, as in a gap or a very light band, from about +0.17 to +1.22 eV."]}, "run_times": {"this_property": ["Our DFT code, r²SCAN single point with density of states (14 atoms, 6×6×6 k-mesh, 11×11×11 k-mesh for the density of states): 13 s on 16 vCPUs (AMD EPYC)."]}}